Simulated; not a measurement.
{"formula": "MgGaAlTe4", "space_group": "I-4", "property": "band gap under pressure", "method": {"name": "r²SCAN+rVV10, from cells of slightly less and more volume with the shape and atoms relaxed, at 0 K", "program": "dft", "known_error": "In our tests of r²SCAN on nine mostly stiff crystals without moments, the gap's dE/d ln V was on average 1.0 eV from the measured one and its dE/dP 7 meV per GPa, though a soft crystal's error per GPa can be many times that."}, "notes": ["The slopes leave out spin–orbit coupling, which can change them.", "The remaining notes are on the crystal's structure and ground state.", "The gap in r²SCAN+rVV10 is typically 20 to 30% too narrow, by our tests.", "With spin–orbit coupling a gap in r²SCAN+rVV10 is usually too narrow, so it needn't be nearer the real one than the gap without."], "values": {"gap_slope_with_pressure_meV_per_GPa": -84.4, "gap_slope_with_log_volume_eV": 2.69, "least_direct_gap_slope_with_log_volume_eV": -2.18, "hydrostatic_bulk_modulus_GPa": 31.9}, "structure": {"cell": {"a": 6.186, "c": 11.712}, "sites": [["Mg", "2a", 0, 0, 0], ["Ga", "2b", 0, 0, 0.5], ["Al", "2c", 0, 0.5, 0.25], ["Te", "8g", 0.2284, 0.2477, 0.637]], "relaxed_in": "r²SCAN+rVV10", "starting_structure": "a calculated one, made by putting other elements into a structure from the Materials Project or the Crystallography Open Database and relaxing it with the learned potential PET-OMat"}, "ground_state": {"method": "r²SCAN+rVV10", "program": "dft", "energy_above_hull_meV_per_atom": 0, "band_gap_eV": 1.72, "band_gap_with_spin_orbit_eV": 1.46, "magnetic_order": "none"}, "notes_on_the_results": {"notes": ["With 2% less and more volume (steps of 0.02 in ln V), and the shape and atoms relaxed, the pressure changes by +0.66 and −0.61 GPa, which is a bulk modulus of 31.9 GPa. Each 1% of volume changes a by 0.38% and c by 0.23%.", "The r²SCAN+rVV10 gap changes by −56 meV when squeezed and by +51 meV when stretched, so dE/d ln V is 2.69 eV and dE/dP is −84.4 meV per GPa.", "The least direct gap changes by +40 meV when squeezed and by −48 meV when stretched, so its dE/d ln V is −2.18 eV and its dE/dP is 68.4 meV per GPa."]}, "run_times": {"this_property": ["r²SCAN+rVV10 relaxation in a fixed cell, 5 runs (7 atoms, 200 k-points): from 7 s (1 step) to 34 s (4 steps) on 16 vCPUs, summing to 76 s.", "r²SCAN+rVV10 single point with band energies, 3 runs (7 atoms): from 15 s (36 k-points, bands at 37 k-points) to 16 s (4×4×4 k-mesh, bands at 37 k-points) on 4 vCPUs (AMD EPYC), summing to 47 s.", "Together these used 23 vCPU-minutes."]}}